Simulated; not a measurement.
{"material": "amorphous SiO₂/largely crystalline HfO₂ with an oxide layer of V", "family": "dipole layers between amorphous silica and largely crystalline hafnia", "design": {"dopant": "V", "codopant": null, "share": 50}, "added_cations_1e14_per_cm2": {"V": 7.26}, "method": "Learned potentials made this structure. NEP89 quenched the two films, and PET-MAD relaxed them, and then, with every mass set to 25 u, melted the middle of the stack at 5000 K, held it at 3200 K for 4.5 ps, cooled it to 1400 K in 9 ps and then to 100 K, and relaxed it. r²SCAN at 500 eV (PAW, Γ point, dipole correction) then relaxed it for up to 12 steps, towards 0.12 eV/Å. Atoms tagged 0 stayed where the potentials put them, and those tagged 2 moved as one body. The undoped stacks' and crystalline oxides' values were calculated beforehand in the DFT code, with the same PAW files. A threshold shift is the vacuum step of a blank, which is the same stack with a layer of HfO₂, less this stack's.", "check_against_measurements": "This method missed its check: for six elements, differences between mean shifts were 0.32 V off, where 0.25 was allowed and predicting no change gives 0.44. That supports a large change's direction, and not its size. The other quantities are unchecked. No measured shift was compared for V.", "limits": "There is no silicon channel, gate metal or fixed charge, and the layer was put at the interface by hand. The potentials have no explicit long-range electrostatics. PET-MAD's energies favour large dipoles more than r²SCAN's do, so it probably exaggerates differences between layers. The slab's free faces can set its gap. The melt's height is fixed by an assumed volume for each oxide, which the added thickness mostly repeats.", "note": "This is one small glass. Its step scatters from glass to glass by 0.6 to 1.2 V, depending on the layer, so only the mean of many is a prediction. A state's shares are as the DFT code divides it among the atoms, and another division would give other shares.", "zero_of_the_shifts": "The blank only adds HfO₂ to HfO₂, which should shift nothing, yet its vacuum step lies 0.26 ± 0.05 V from that of the stack with no layer, for an unknown cause. So the zero of these shifts is unsure by about that much, and those from the blank were mostly more negative than the measured ones.", "threshold_shift_of_all_cells_V": {"mean": -0.254, "standard_error": 0.067, "cells": 125, "mean_from_the_stack_with_no_layer": 0.003}, "left_out_of_the_mean_because": "the gap was under 0.2 eV", "r2SCAN": {"vacuum_step_hafnia_less_silica_eV": -2.517, "slab_gap_eV": 0.141, "highest_filled_state_shares": {"Si": 0.05, "O": 0.92, "Hf": 0.0, "V": 0.02}, "lowest_empty_state_shares": {"Si": 0.0, "O": 0.23, "Hf": 0.03, "V": 0.74}, "threshold_shift_V": 0.496, "largest_force_left_eV_per_angstrom": 0.102, "dopants": {"V": {"effective_coordination_number": 3.68, "oxygen_bond_angstrom": 1.712, "share_of_its_oxygens_on_Si": 0.07, "share_of_its_oxygens_on_Hf": 0.68}}, "Si_O_Si_bridges": 46, "oxygens_on_one_Si": 4, "O_O_bonds": 0}, "structure_from_the_learned_potentials": {"cell_angstrom": [10.5, 10.5, 30.0], "elements": "Si O O Si O O Si O O O O O O O O O O O Si Si O Si O O O O Si Si O O Si O O Si Si O Si O Si Si O O O O Si Si O O O O O O O Si Si O O O Si Si Si O O Si O O O Si O O O Si O Hf Hf O Hf O O O Hf O O Hf O O O O O O Hf Hf Hf O O O O Hf O Hf Hf O O Hf Hf O O Hf O Hf Hf O Hf O Hf O Hf O O O O O Hf O O Hf O O O Hf O O O O O O O O O O O Hf O Hf O O O V O O V O O O O V O O V O O O O O V O V V O O O V", "tags": "1101100101110010011011110110010001000101000001111001001000110110100010101112221221122122211212112222111212211222211211112211221211212112212211121111111111111111111111111111", "positions_angstrom": [[4.413, 9.921, 11.432], [3.41, 6.753, 9.776], [6.627, 9.704, 5.411], [9.902, 1.125, 11.028], [7.719, 6.403, 12.074], [6.718, 4.893, 7.605], [4.509, 2.993, 8.318], [5.914, 2.849, 9.094], [7.6, 8.615, 7.703], [0.554, 0.949, 12.168], [5.124, 5.968, 11.562], [7.199, 9.775, 10.023], [5.556, 5.339, 5.268], [1.045, 4.351, 5.929], [4.333, 9.803, 9.835], [8.348, 3.036, 8.268], [1.243, 9.675, 5.542], [7.153, 4.69, 10.254], [1.037, 7.911, 12.074], [0.204, 8.68, 6.319], [4.182, 8.375, 11.891], [7.369, 10.188, 11.578], [3.174, 0.349, 11.841], [1.032, 8.323, 10.514], [4.457, 6.346, 7.388], [8.408, 0.925, 11.67], [3.842, 6.923, 11.307], [7.862, 9.688, 6.488], [9.864, 2.401, 6.232], [9.816, 5.093, 9.281], [4.021, 10.445, 8.428], [7.293, 3.114, 5.82], [2.915, 6.08, 5.295], [0.152, 3.813, 9.552], [3.371, 5.82, 8.45], [4.822, 3.277, 6.739], [7.117, 3.914, 8.849], [10.142, 7.33, 12.653], [1.555, 5.878, 6.184], [6.659, 6.055, 10.927], [3.652, 4.265, 8.868], [3.831, 10.454, 5.307], [1.917, 5.953, 7.766], [3.85, 1.557, 8.517], [6.113, 4.17, 6.266], [1.864, 0.246, 12.796], [6.594, 7.23, 9.799], [8.418, 3.736, 13.904], [5.821, 10.481, 12.028], [1.891, 1.73, 6.16], [5.171, 9.845, 7.446], [1.354, 4.252, 10.715], [8.015, 0.734, 6.977], [0.844, 2.901, 6.665], [8.499, 7.518, 12.934], [9.223, 9.119, 5.81], [2.683, 10.059, 7.592], [0.941, 3.118, 8.278], [10.419, 8.942, 9.483], [7.591, 8.392, 9.282], [2.395, 0.167, 6.106], [1.53, 9.139, 12.985], [8.034, 8.997, 12.46], [8.362, 2.306, 6.798], [10.162, 10.486, 9.899], [4.749, 7.971, 5.389], [0.517, 7.113, 5.927], [4.431, 6.442, 5.773], [9.101, 8.053, 9.755], [0.293, 8.938, 7.926], [9.99, 2.588, 10.421], [5.069, 9.499, 5.847], [2.099, 9.736, 16.07], [6.688, 2.263, 20.606], [6.288, 9.059, 20.625], [3.714, 9.162, 22.913], [4.831, 7.413, 23.201], [6.196, 0.41, 24.674], [0.448, 7.779, 16.92], [3.712, 5.667, 22.913], [4.829, 0.412, 23.199], [7.663, 0.329, 21.152], [8.291, 1.563, 19.115], [7.495, 9.156, 24.302], [3.714, 2.164, 22.911], [10.333, 7.387, 21.064], [8.964, 5.659, 22.913], [6.24, 2.156, 22.715], [8.639, 0.406, 24.724], [8.067, 7.284, 14.461], [7.231, 6.389, 16.021], [2.246, 9.16, 24.306], [9.061, 7.584, 19.374], [3.39, 3.914, 24.725], [4.927, 9.071, 19.116], [5.146, 3.89, 21.08], [8.639, 3.905, 24.723], [4.829, 3.915, 23.199], [8.644, 7.408, 24.73], [7.491, 2.155, 24.3], [3.678, 1.042, 15.547], [4.92, 2.554, 15.225], [2.805, 2.208, 19.158], [2.244, 2.162, 24.301], [3.928, 3.897, 19.338], [0.948, 3.913, 24.675], [8.966, 9.156, 22.912], [1.222, 9.241, 20.618], [2.468, 3.934, 20.899], [10.083, 7.408, 23.205], [10.079, 3.907, 23.2], [0.995, 9.151, 22.722], [7.494, 5.657, 24.302], [10.278, 0.555, 20.973], [3.884, 7.198, 19.231], [3.395, 7.415, 24.732], [3.932, 0.541, 19.372], [0.329, 2.508, 18.646], [0.514, 4.452, 13.54], [2.364, 0.399, 20.822], [6.242, 9.154, 22.718], [6.202, 7.408, 24.675], [1.194, 5.583, 20.585], [2.182, 9.596, 18.67], [6.198, 3.911, 24.673], [2.243, 5.663, 24.305], [5.323, 2.147, 19.196], [0.99, 2.156, 22.717], [5.14, 0.317, 21.037], [1.262, 2.322, 20.579], [6.242, 5.658, 22.717], [2.67, 5.555, 19.089], [0.992, 5.656, 22.719], [10.432, 5.959, 18.918], [3.724, 7.775, 17.224], [3.39, 0.414, 24.724], [8.963, 2.155, 22.909], [10.187, 9.289, 19.237], [0.952, 7.407, 24.68], [0.948, 0.412, 24.675], [5.273, 5.694, 19.123], [6.496, 5.528, 20.682], [5.051, 7.404, 21.073], [10.08, 0.407, 23.2], [2.117, 1.983, 16.623], [6.293, 8.158, 16.641], [6.893, 4.323, 16.697], [5.343, 4.105, 16.051], [1.118, 5.137, 16.703], [2.303, 0.981, 14.132], [1.74, 4.748, 12.293], [4.554, 9.647, 15.186], [0.005, 0.293, 17.094], [10.039, 2.73, 15.817], [9.268, 5.425, 15.782], [8.803, 0.203, 19.864], [2.342, 7.572, 20.531], [10.485, 3.936, 21.062], [4.82, 8.999, 16.744], [5.397, 5.642, 15.265], [7.64, 3.975, 20.426], [7.779, 9.313, 19.199], [2.277, 6.65, 12.126], [4.205, 4.085, 17.293], [9.72, 4.07, 14.707], [7.574, 7.255, 20.641], [1.13, 9.399, 17.281], [0.514, 1.972, 17.064], [4.367, 0.255, 17.35], [8.406, 6.778, 17.668], [3.08, 4.044, 12.704], [10.43, 6.093, 17.122]]}, "structure_after_r2SCAN": {"cell_angstrom": [10.5, 10.5, 30.0], "elements": "Si O O Si O O Si O O O O O O O O O O O Si Si O Si O O O O Si Si O O Si O O Si Si O Si O Si Si O O O O Si Si O O O O O O O Si Si O O O Si Si Si O O Si O O O Si O O O Si O Hf Hf O Hf O O O Hf O O Hf O O O O O O Hf Hf Hf O O O O Hf O Hf Hf O O Hf Hf O O Hf O Hf Hf O Hf O Hf O Hf O O O O O Hf O O Hf O O O Hf O O O O O O O O O O O Hf O Hf O O O V O O V O O O O V O O V O O O O O V O V V O O O V", "tags": "1101100101110010011011110110010001000101000001111001001000110110100010101112221221122122211212112222111212211222211211112211221211212112212211121111111111111111111111111111", "positions_angstrom": [[4.452, 9.91, 11.413], [3.438, 6.751, 9.777], [6.627, 9.704, 5.411], [9.968, 1.105, 11.085], [7.742, 6.374, 12.108], [6.718, 4.893, 7.605], [4.509, 2.993, 8.318], [5.909, 2.861, 9.102], [7.6, 8.615, 7.703], [0.607, 0.96, 12.256], [5.159, 5.966, 11.568], [7.258, 9.785, 10.026], [5.556, 5.339, 5.268], [1.045, 4.351, 5.929], [4.358, 9.785, 9.822], [8.348, 3.036, 8.268], [1.243, 9.675, 5.542], [7.173, 4.693, 10.252], [1.094, 7.893, 12.069], [0.204, 8.68, 6.319], [4.216, 8.372, 11.892], [7.415, 10.172, 11.587], [3.198, 0.327, 11.805], [1.086, 8.295, 10.508], [4.457, 6.346, 7.388], [8.472, 0.89, 11.72], [3.883, 6.921, 11.302], [7.862, 9.688, 6.488], [9.864, 2.401, 6.232], [9.848, 5.086, 9.355], [4.021, 10.445, 8.428], [7.293, 3.114, 5.82], [2.915, 6.08, 5.295], [0.168, 3.796, 9.568], [3.371, 5.82, 8.45], [4.822, 3.277, 6.739], [7.117, 3.914, 8.849], [10.193, 7.318, 12.636], [1.555, 5.878, 6.184], [6.693, 6.052, 10.936], [3.652, 4.265, 8.868], [3.831, 10.454, 5.307], [1.917, 5.953, 7.766], [3.85, 1.557, 8.517], [6.113, 4.17, 6.266], [1.935, 0.224, 12.815], [6.633, 7.246, 9.833], [8.598, 3.705, 14.001], [5.858, 10.464, 12.023], [1.891, 1.73, 6.16], [5.171, 9.845, 7.446], [1.386, 4.229, 10.742], [8.015, 0.734, 6.977], [0.844, 2.901, 6.665], [8.56, 7.494, 12.921], [9.223, 9.119, 5.81], [2.683, 10.059, 7.592], [0.941, 3.118, 8.278], [10.463, 8.925, 9.493], [7.628, 8.395, 9.283], [2.395, 0.167, 6.106], [1.578, 9.122, 12.989], [8.051, 8.96, 12.466], [8.362, 2.306, 6.798], [10.249, 10.458, 9.972], [4.749, 7.971, 5.389], [0.517, 7.113, 5.927], [4.431, 6.442, 5.773], [9.136, 8.048, 9.761], [0.293, 8.938, 7.926], [10.047, 2.554, 10.447], [5.069, 9.499, 5.847], [2.347, 9.694, 16.091], [6.938, 2.284, 20.643], [6.552, 9.084, 20.664], [3.987, 9.191, 22.956], [5.104, 7.443, 23.244], [6.469, 0.44, 24.717], [0.672, 7.774, 16.998], [3.985, 5.696, 22.956], [5.102, 0.442, 23.242], [7.924, 0.362, 21.211], [8.549, 1.583, 19.153], [7.768, 9.185, 24.345], [3.987, 2.194, 22.954], [10.594, 7.417, 21.098], [9.237, 5.689, 22.956], [6.513, 2.186, 22.758], [8.912, 0.436, 24.767], [8.217, 7.258, 14.479], [7.453, 6.382, 16.061], [2.519, 9.19, 24.349], [9.317, 7.61, 19.399], [3.663, 3.944, 24.768], [5.204, 9.091, 19.15], [5.407, 3.915, 21.122], [8.912, 3.934, 24.766], [5.102, 3.945, 23.242], [8.917, 7.438, 24.773], [7.764, 2.185, 24.343], [3.886, 1.014, 15.542], [5.125, 2.543, 15.269], [3.064, 2.232, 19.202], [2.516, 2.192, 24.344], [4.175, 3.927, 19.381], [1.22, 3.942, 24.718], [9.238, 9.185, 22.955], [1.477, 9.267, 20.654], [2.723, 3.965, 20.935], [10.356, 7.437, 23.248], [10.352, 3.937, 23.243], [1.267, 9.181, 22.765], [7.767, 5.686, 24.345], [10.526, 0.573, 21.023], [4.144, 7.225, 19.283], [3.668, 7.444, 24.775], [4.193, 0.569, 19.392], [0.59, 2.471, 18.701], [0.675, 4.441, 13.617], [2.624, 0.418, 20.856], [6.515, 9.184, 22.761], [6.475, 7.438, 24.718], [1.44, 5.613, 20.62], [2.43, 9.61, 18.703], [6.47, 3.94, 24.716], [2.516, 5.693, 24.348], [5.587, 2.168, 19.225], [1.263, 2.186, 22.76], [5.399, 0.343, 21.07], [1.529, 2.345, 20.616], [6.514, 5.688, 22.76], [2.919, 5.591, 19.138], [1.265, 5.686, 22.762], [10.661, 5.962, 18.969], [3.965, 7.791, 17.281], [3.662, 0.444, 24.767], [9.236, 2.185, 22.952], [10.44, 9.319, 19.269], [1.225, 7.437, 24.723], [1.221, 0.442, 24.718], [5.527, 5.718, 19.165], [6.756, 5.547, 20.72], [5.316, 7.434, 21.118], [10.352, 0.436, 23.243], [2.366, 1.945, 16.661], [6.536, 8.158, 16.705], [7.124, 4.314, 16.741], [5.573, 4.088, 16.091], [1.333, 5.129, 16.748], [2.495, 0.915, 14.146], [1.834, 4.727, 12.288], [4.8, 9.628, 15.221], [0.248, 0.272, 17.109], [10.268, 2.739, 15.914], [9.485, 5.454, 15.827], [9.059, 0.229, 19.911], [2.61, 7.614, 20.578], [10.749, 3.964, 21.103], [5.066, 9.002, 16.785], [5.623, 5.628, 15.319], [7.894, 3.99, 20.478], [8.034, 9.359, 19.245], [2.33, 6.642, 12.126], [4.445, 4.097, 17.342], [9.914, 4.061, 14.779], [7.831, 7.277, 20.658], [1.377, 9.388, 17.314], [0.76, 1.944, 17.106], [4.602, 0.26, 17.368], [8.637, 6.779, 17.719], [3.198, 4.037, 12.655], [10.645, 6.088, 17.17]]}, "run_times": ["melt and quench of 2 cells with the learned potential PET-MAD, 64 runs (172 atoms): 2,081 to 5,936 s each on 4 vCPUs (AMD EPYC, Intel Xeon).", "r²SCAN relaxation, 128 runs (172 atoms): 104 to 733 s each on 16 vCPUs (AMD EPYC, Intel Xeon).", "HSE06 single point, 4 runs (172 atoms): 557 to 805 s each on 16 vCPUs (AMD EPYC)."]}